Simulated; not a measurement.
{"formula": "MgIn2Al", "space_group": "P4mm", "property": "electric field gradients and quadrupole couplings", "method": {"name": "r²SCAN", "program": "dft", "known_error": "In our tests on 74 crystals, 83 quadrupole couplings of various elements lay typically 10% from the measured ones, and within 25% four times in five, though small ones can be far off."}, "notes": ["The gradients are for atoms at rest. Vzz is the tensor's principal value of largest size. A coupling is the size of eQVzz/h, for the isotope's tabulated quadrupole moment Q (Stone, IAEA, INDC(NDS)-0833, 2021). A site's number counts its element's sites in the structure's order.", "Spin–orbit coupling is left out, which can move the gradients at and beside In. In our tests it moved some heavy elements' by next to nothing, and Bi's in Bi₂Se₃ by over half."], "caution": "Some of these results are doubtful; see the notes after them.", "values": {"sites": {"Mg": {"Vzz_1e21_V_per_m2": 0.13, "asymmetry": 0.0, "isotope": "25Mg", "quadrupole_coupling_size_MHz": 0.63, "highest_NQR_line_MHz": 0.189}, "In1": {"Vzz_1e21_V_per_m2": null}, "In2": {"Vzz_1e21_V_per_m2": 1.33, "asymmetry": 0.0, "isotope": "115In", "quadrupole_coupling_size_MHz": 24.8, "highest_NQR_line_MHz": 4.13}, "Al": {"Vzz_1e21_V_per_m2": -0.39, "asymmetry": 0.0, "Vzz_axis": "along c", "isotope": "27Al", "quadrupole_coupling_size_MHz": 1.38, "highest_NQR_line_MHz": 0.413}}}, "structure": {"cell": {"a": 3.209, "c": 8.656}, "sites": [["Mg", "1a", 0, 0, 0], ["In", "1a", 0, 0, 0.4597], ["In", "1b", 0.5, 0.5, 0.7458], ["Al", "1b", 0.5, 0.5, 0.2209]], "relaxed_in": "r²SCAN", "starting_structure": "a calculated one from the Alexandria database"}, "ground_state": {"method": "r²SCAN", "program": "dft", "energy_above_hull_meV_per_atom": 123, "magnetic_order": "none"}, "notes_on_the_results": {"notes": ["In 10²¹ V/m², Vzz comes out as −0.18 (asymmetry 0.00) at In1. That isn't given as a value, since it changes much with the k-points.", "By Löwdin's projections, Al's p orbital along the axis of Vzz holds 0.85 electrons, and the two across it 0.75 each on average. These counts move charge from anions to cations, so they compare only between sites with like neighbours, and to about 0.03 electron. In our tests an imbalance of under 0.2 electron followed the gradient poorly.", "At Mg and In2, a coarser mesh of k-points may change the gradient by up to a quarter, or by 0.04 × 10²¹ V/m² where it is small."]}, "run_times": {"this_property": ["r²SCAN single point with electric field gradients (4 atoms, 11,250 k-points): 33 s on 16 vCPUs (Intel Xeon).", "r²SCAN single point with electric field gradients (4 atoms, 4,332 k-points): 43 s on 4 vCPUs (Intel Xeon).", "r²SCAN single point (4 atoms, 2,420 k-points): 35 s on 4 vCPUs (Intel Xeon).", "Together these used 14 vCPU-minutes."]}}